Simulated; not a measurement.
{"formula": "C15H21N2P", "space_group": "P-1", "property": "spin–orbit splittings at the band edges", "method": {"name": "r²SCAN with spin–orbit coupling", "program": "dft", "known_error": "In our tests on 11 semiconductors with no atom heavier than tellurium, r²SCAN's split-off energies were typically 5% under the measured ones (in Carrier and Wei, arXiv:cond-mat/0403409), while its gaps are usually too narrow, and its spin splittings have had only one test against measurement (Sakano et al., arXiv:1205.3005)."}, "notes": ["The bands, and so the gap, were made self-consistent with spin–orbit coupling, with no atom moved.", "The crystal has an inversion, which with time reversal keeps every level twofold, so no band's spins are split.", "Coordinates of k are in the reciprocal axes of the conventional cell.", "The remaining notes are on the crystal's structure and ground state.", "In a crystal of molecules, the gap in r²SCAN+rVV10 was typically 35 to 45% narrower than by G₀W₀ in our tests."], "values": {"r²SCAN_gap_without_the_coupling_eV": 3.61, "r²SCAN_gap_with_the_coupling_eV": 3.61, "valence_top_at": "near k = (0, 0.08, −0.5)", "conduction_bottom_at": "near k = (0.17, 0.17, 0.08)", "valence_spin_splitting_meV": 0, "valence_spin_splitting_coefficient_α_eV_Å": 0, "conduction_spin_splitting_meV": 0, "conduction_spin_splitting_coefficient_α_eV_Å": 0}, "structure": {"cell": {"a": 8.116, "b": 8.581, "c": 11.619, "alpha": 109.27, "beta": 93.78, "gamma": 107.49}, "sites": [["C", "2i", -0.0174, 0.201, 0.1869], ["C", "2i", 0.0025, 0.3154, 0.3084], ["C", "2i", 0.0323, 0.8974, 0.3259], ["C", "2i", 0.1077, 0.2363, 0.1147], ["C", "2i", 0.1184, 0.443, 0.8665], ["C", "2i", 0.1493, 0.4684, 0.3556], ["C", "2i", 0.2433, 0.3734, 0.6356], ["C", "2i", 0.2582, 0.3888, 0.1624], ["C", "2i", 0.2746, 0.5064, 0.2839], ["C", "2i", 0.3731, 0.0072, 0.6446], ["C", "2i", 0.3901, 0.1049, 0.7715], ["C", "2i", 0.453, 0.881, 0.6056], ["C", "2i", 0.4279, 0.0556, 0.1835], ["C", "2i", 0.4942, 0.0712, 0.8562], ["C", "2i", 0.4481, 0.1531, 0.3095], ["H", "2i", 0.0108, 1.0064, 0.3965], ["H", "2i", 0.0176, 0.4784, 0.825], ["H", "2i", 0.0967, 0.7147, 0.6366], ["H", "2i", 0.07, 0.3905, 0.9362], ["H", "2i", 0.0925, 0.9455, 0.2575], ["H", "2i", 0.1329, 0.9168, 0.8517], ["H", "2i", 0.1219, 0.8498, 0.3678], ["H", "2i", 0.0915, 0.1464, 0.0201], ["H", "2i", 0.1367, 0.4057, 0.5979], ["H", "2i", 0.1672, 0.5607, 0.4496], ["H", "2i", 0.2356, 0.5594, 0.9104], ["H", "2i", 0.2795, 0.2823, 0.5598], ["H", "2i", 0.2968, 0.0301, 0.5755], ["H", "2i", 0.3562, 0.4941, 0.68], ["H", "2i", 0.3568, 0.3477, 0.0009], ["H", "2i", 0.3872, 0.6271, 0.3202], ["H", "2i", 0.3502, 0.0793, 0.1158], ["H", "2i", 0.3857, 0.2515, 0.3398], ["H", "2i", 0.4378, 0.8098, 0.5069], ["H", "2i", 0.4771, 0.5413, 0.1221], ["H", "2i", 0.5101, 0.1456, 0.9545], ["P", "2i", 0.1727, 0.2795, 0.7498], ["N", "2i", 0.3142, 0.2309, 0.8196], ["N", "2i", 0.3866, 0.4183, 0.0942]], "relaxed_in": "r²SCAN+rVV10", "starting_structure": "a measured one from the Crystallography Open Database"}, "ground_state": {"method": "r²SCAN+rVV10", "program": "dft", "energy_above_hull_meV_per_atom": 122, "magnetic_order": "none"}, "notes_on_the_results": {"notes": ["Without the coupling, neither edge is a threefold level that lies clear of the other bands, so no split-off energy is given.", "The remaining notes are on the crystal's structure and ground state.", "Its volume ends 8% smaller than in the measured structure from which it began. The calculation leaves out thermal and zero-point expansion."]}, "run_times": {"this_property": ["r²SCAN single point, 2 runs (78 atoms): 10 s (18 k-points) and 15 s (60 k-points) on 16 vCPUs.", "r²SCAN single point with band energies, 3 runs (78 atoms, 18 k-points): from 17 s (bands at 55 k-points) to 83 s (bands at 96 k-points) on 16 vCPUs, summing to 2.0 min.", "r²SCAN+SOC single point with band energies (78 atoms, 18 k-points, with a search for the band edges over many further k-points): 78 s on 16 vCPUs (Intel Xeon).", "Together these used 60 vCPU-minutes."]}}